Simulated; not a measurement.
{"formula": "Co5Ni", "space_group": "P-62m", "property": "surface energy and work function", "of": {"face": "(1 0 -1 0)", "termination": "2 Co, with CoNi at 1.24 Å beneath it as cut"}, "method": {"name": "r²SCAN on a slab", "program": "dft", "known_error": "In our r²SCAN tests on four faces of Fe and Ni, work functions were 0.25 to 1.0 eV too low, and Fe's mean surface energy matched measurement; other magnets' are untested."}, "notes": ["The slab was started in the crystal's magnetic order, and no other was tried at the face.", "The surface stress is rough: in our test on one face of a metal, it went from 0.8 to 1.9 N/m with the mesh and the thickness.", "The moments are sizes, for each element's outermost atoms, however deep those lie. Each is within a sphere whose radius is about 0.4 of its atom's shortest bond, so a change in that bond at the face changes the value by that alone.", "The cut breaks 58.4 Co–Co (2.46 to 2.48 Å) and 11.7 Co–Ni (2.47 Å) bonds per nm², for the two new faces together.", "The slab is bare and stoichiometric. A learned potential (PET-OMat) chose its cut and starting positions, from which r²SCAN relaxed it. A reconstruction may have been missed, and no other thickness was tried.", "The remaining notes are on the crystal's structure and ground state.", "r²SCAN puts the magnetic metals Cr, Fe and Co too low in energy beside many of their compounds, so one that has been made can seem unstable, most of all where that element is among its competing phases.", "r²SCAN can give a metal moments that are too large, or that the real one lacks, and can choose the wrong order."], "values": {"surface_energy_J_per_m2": 2.52, "work_function_eV": 4.42, "tensile_surface_stress_averaged_over_directions_N_per_m": 1.1, "outer_atoms_move_out_from_slab_middle_A": {"Co": -0.09}, "moment_within_spheres_of_topmost_atoms_μB": {"Co": 2.12, "Ni": 0.79}, "their_moment_within_spheres_in_the_crystal_μB": {"Co": 1.9, "Ni": 0.75}}, "structure": {"cell": {"a": 4.286, "c": 3.997}, "sites": [["Co", "2c", "1/3", "2/3", 0], ["Co", "3g", 0.3331, 0, 0.5], ["Ni", "1a", 0, 0, 0]], "relaxed_in": "r²SCAN", "starting_structure": "a calculated one from the Alexandria database", "slab": {"atoms": 18, "thickness_A": 11.1, "surface_cell": {"a": 4.0, "b": 4.29, "gamma": 90.0}}}, "ground_state": {"method": "r²SCAN", "program": "dft", "energy_above_hull_meV_per_atom": 23, "magnetic_order": "ferromagnetic"}, "run_times": {"this_property": ["The learned potential PET-OMat, first guess at the structure, which DFT may not use (6 atoms): 8 s on 4 vCPUs (AMD EPYC).", "The learned potential PET-OMat, screening and relaxations of candidate slabs, 3 runs (at most 96 atoms): from 33 s (1 face) to 2.1 min (13 faces) on 16 vCPUs, summing to 3.5 min.", "r²SCAN relaxation in a fixed cell (18 atoms, 81 k-points, spin-polarised, cell with vacuum, 4 steps): 35 s on 16 vCPUs (AMD EPYC).", "r²SCAN single point, 2 runs (spin-polarised): 30 s (6 atoms, 2,873 k-points) and 67 s (18 atoms, 169 k-points, cell with vacuum) on 4 vCPUs (AMD EPYC).", "r²SCAN relaxation in a fixed cell, 3 runs (spin-polarised, cell with vacuum): from 58 s (18 atoms, 90 k-points, 4 steps) to 4.9 min (48 atoms, 36 k-points, 6 steps) on 16 vCPUs (AMD EPYC), summing to 8.2 min.", "r²SCAN single point, 5 runs (spin-polarised): from 70 s (18 atoms, 182 k-points, cell with vacuum) to 3.7 min (48 atoms, 65 k-points, cell with vacuum) on 16 vCPUs (AMD EPYC), summing to 11 min.", "r²SCAN single point (6 atoms, 3,276 k-points, spin-polarised): 3.4 min on 4 vCPUs (AMD EPYC).", "Together these used 6.5 vCPU-hours.", "These runs were for 4 cuts of its faces together."]}}